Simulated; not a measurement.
{"formula": "NiMn2SnO6", "space_group": "P1", "property": "magnetic ordering temperature, exchange couplings and magnons", "method": {"name": "r²SCAN+U (U = 2.4 eV on Ni and 1.7 eV on Mn) fit to collinear orders' energies, with a classical Monte Carlo", "program": "The DFT code and UppASD 6.0.2", "known_error": "On oxides and fluorides with a U it was mostly too low, and came within a quarter of the measured ordering temperature for 7 of 9 in our first test but only 1 of 11 in a second, where it gave 0.1 to 2 times the measured one, and it was far too high for a ferromagnetic iodide."}, "notes": ["The couplings are from the energies of collinear orders, with the relaxed crystal held. 27 runs were made, in cells of up to 20 atoms. The k-meshes have 80 to 180 points.", "In a ferrimagnet the Curie–Weiss temperature describes only the susceptibility far above the transition, and says little about the transition itself.", "The Curie–Weiss temperature is much rougher than an ordering temperature, and can have the wrong sign where couplings compete.", "A coupling's neighbours are the number of such pairs that an atom of its first site has, on average.", "With a U the couplings and magnons may still be too strong. Classical spins order too low, which can hide that in the temperature.", "An element's sites are numbered as they come in the structure.", "The values leave out spin–orbit coupling.", "The remaining notes are on the crystal's structure and ground state.", "In our tests on oxides, the gap in r²SCAN with a U missed measured ones by 0.5 eV on average, and was about as often too wide as too narrow.", "r²SCAN+U can choose the wrong magnetic order, or give one to a crystal that really has none."], "caution": "Some of these results are doubtful; see the notes after them.", "structure": {"cell": {"a": 5.125, "b": 5.17, "c": 5.452, "alpha": 64.54, "beta": 62.16, "gamma": 60.52}, "sites": [["Ni", "1a", 0, 0, 0], ["Mn", "1a", 0.2953, 0.2949, 0.1045], ["Mn", "1a", 0.7938, 0.7975, 0.6083], ["Sn", "1a", 0.4953, 0.5005, 0.4967], ["O", "1a", 0.0957, 0.3987, 0.8289], ["O", "1a", 0.176, 0.8916, 0.3312], ["O", "1a", 0.4187, 0.7098, 0.7952], ["O", "1a", 0.5737, 0.2081, 0.2957], ["O", "1a", 0.6876, 0.0957, 0.8051], ["O", "1a", 0.9026, 0.5869, 0.3128]], "relaxed_in": "r²SCAN+U (U = 2.4 eV on Ni and 1.7 eV on Mn)", "starting_structure": "a calculated one from the Alexandria database"}, "values": {"curie_temperature_K": 147, "mean_field_temperature_K": 211, "curie_weiss_temperature_K": 134, "model_keeps_the_order": true, "magnon_bandwidth_meV": 55, "spin_wave_stiffness_meV_Å2": 94, "exchange_stiffness_pJ_per_m": 2.1, "mean_spins_with_what_they_induce_μB": {"Ni": 2.0, "Mn1": 4.0, "Mn2": 4.0}, "chief_couplings": [{"pair": "Ni–Mn2", "distance_Å": 2.84, "neighbours": 1, "spins": "opposed", "J_meV": -1.7}, {"pair": "Ni–Mn2", "distance_Å": 3.44, "neighbours": 1, "spins": "opposed", "J_meV": -8.7}, {"pair": "Ni–Mn2", "distance_Å": 3.44, "neighbours": 1, "spins": "opposed", "J_meV": -4.8}, {"pair": "Ni–Mn2", "distance_Å": 3.6, "neighbours": 1, "spins": "opposed", "J_meV": -4.0}, {"pair": "Ni–Mn1", "distance_Å": 2.96, "neighbours": 1, "spins": "opposed", "J_meV": -2.9}, {"pair": "Mn1–Mn2", "distance_Å": 3.68, "neighbours": 1, "spins": "parallel", "J_meV": 8.7}, {"pair": "Mn1–Mn2", "distance_Å": 3.72, "neighbours": 1, "spins": "parallel", "J_meV": 6.1}, {"pair": "Mn1–Mn2", "distance_Å": 3.82, "neighbours": 1, "spins": "parallel", "J_meV": 18.5}, {"pair": "Mn1–Mn2", "distance_Å": 3.82, "neighbours": 1, "spins": "parallel", "J_meV": 6.7}, {"pair": "Mn1–Mn2", "distance_Å": 3.82, "neighbours": 1, "spins": "parallel", "J_meV": 5.6}, {"pair": "Mn1–Mn2", "distance_Å": 3.82, "neighbours": 1, "spins": "parallel", "J_meV": 4.6}]}, "ground_state": {"method": "r²SCAN+U", "program": "dft", "energy_above_hull_meV_per_atom": 69, "magnetic_order": "ferrimagnetic"}, "notes_on_the_results": {"notes": ["They are fitted to E = −Σ J e·e over pairs of unit vectors, so a positive J favours parallel spins. There are 16 couplings, out to 5.1 Å, which take in those of longer bonds. Of the couplings, 5 are too small to tell from none, and taken as none. The fit has no separate term for one bond within that reach, at 5.13 Å, so its coupling is either missing or taken in by others. The fit misses the energies by 0.65 meV per spin, where those energies span 46 meV per spin. So large a misfit could hide weak couplings that matter, so the results are rough.", "All of one atom's couplings add up to: Ni +22.1, Mn1 +52.9, Mn2 +69.3 meV. In such a sum each counts as positive where it favours this order. In the model, parallel spins lie 15 meV per spin above this order, with the structure held.", "In the model this order is stable against every small turn, so no spiral, canting or other order lies lower.", "The magnons are from linear spin-wave theory without anisotropy. Their stiffness is the geometric mean of three principal values that run from 80 to 120 meV Å².", "With the same couplings, quantum spins that all had one S would have mean-field and Curie–Weiss temperatures (S + 1)/S times as large as these classical ones. But the model's moments differ in size, and if the real spins do too, no such factor holds."]}, "run_times": {"this_property": ["r²SCAN+U single point, 27 runs (spin-polarised): from 13 s (10 atoms, 180 k-points) to 38 s (20 atoms, 90 k-points) on 16 vCPUs (AMD EPYC), summing to 12 min.", "UppASD, classical Heisenberg Monte Carlo temperature scan with the model's ground state and spin waves (3 spins and 11 couplings per cell, supercells of some thousands of spins): 21 s on 16 vCPUs (AMD EPYC).", "Together these used 3.4 vCPU-hours."]}}